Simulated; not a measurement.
{"formula": "MnRh2Ir", "space_group": "P4/mmm", "property": "Mössbauer parameters", "of": {"nucleus": "193Ir"}, "method": {"name": "r²SCAN", "program": "dft", "known_error": "These runs use the DFT code's usual PAW data, as the ground state did."}, "notes": ["The hyperfine field rests on the calculated magnetic order, leaves out its orbital and dipolar parts, which can be as large, and isn't given as a value. It has hardly been tested at this nucleus, and may be several times off.", "Spin–orbit coupling is left out, which can move the gradients at and beside Ir. In our tests it moved some heavy elements' by next to nothing, and Bi's in Bi₂Se₃ by over half.", "The gradients are those of the magnetic state, whose order, uneven filling of the orbitals or slight distortion can give a site a gradient or an asymmetry that the structure's symmetry forbids.", "The remaining notes are on the crystal's structure and ground state.", "r²SCAN can give a metal moments that are too large, or that the real one lacks, and can choose the wrong order."], "structure": {"cell": {"a": 3.793, "c": 3.82}, "sites": [["Mn", "1a", 0, 0, 0], ["Rh", "2e", 0, 0.5, 0.5], ["Ir", "1c", 0.5, 0.5, 0]], "relaxed_in": "r²SCAN", "starting_structure": "a calculated one from the Alexandria database"}, "values": {"sites": {"Ir": {"isomer_shift_mm_per_s": 0.81, "quadrupole_splitting_mm_per_s": -0.6, "Vzz_1e21_V_per_m2": -3.88, "asymmetry": 0, "Vzz_axis": "along c", "contact_hyperfine_field_T": null}}}, "ground_state": {"method": "r²SCAN", "program": "dft", "energy_above_hull_meV_per_atom": 20, "magnetic_order": "antiferromagnetic"}, "notes_on_the_results": {"notes": ["The parameters are for atoms at rest. Velocities are for the γ ray of 73 keV. The splitting has the sign of eQVzz, for the ground level's tabulated quadrupole moment Q of +751 mb (Stone, IAEA, INDC(NDS)-0833, 2021).", "At Ir the calculation gives a contact hyperfine field of size 57.8 T.", "By Löwdin's projections in the DFT code, Ir's d orbitals hold 7.97 electrons, and dxy + dx²−y² − (dxz + dyz)/2 − dz² is +0.08, with z along the axis of Vzz. These counts move charge from anions to cations, so they compare only between sites with like neighbours, and to about 0.03 electron. A positive imbalance makes Vzz more positive, but uneven p orbitals, which aren't counted, often outweigh it.", "The isomer shift is against Ir metal, from the density at the nucleus by a straight line that is fitted to the measured shifts of 7 sites. So few sites make the known error itself unsure, and five of them are complex ions, which we calculated in salts of our own choice."]}, "run_times": {"this_property": ["r²SCAN single point with electric field gradients (8 atoms, 3,584 k-points, spin-polarised): 33 s on 16 vCPUs (Intel Xeon).", "r²SCAN single point with electric field gradients on a coarser k-mesh as a check (8 atoms, 1,690 k-points, spin-polarised): 57 s on 4 vCPUs (Intel Xeon).", "r²SCAN single point (8 atoms, 1,960 k-points, spin-polarised): 29 s on 16 vCPUs (AMD EPYC).", "Together these used 20 vCPU-minutes."]}}